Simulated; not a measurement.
{"formula": "Ni2TaAl", "space_group": "Fm-3m", "property": "relaxed structure and ground state", "method": {"name": "r²SCANh", "program": "dft", "in_general": "The crystal is relaxed with density functional theory in a plane-wave PAW code, using r²SCANh, a hybrid of r²SCAN with a tenth of exact exchange, with spin. DFT starts from a learned potential's guess (PET-MAD or PET-OMat) where that lies near the starting structure, and from the starting structure too where the guess goes far. A few collinear magnetic orders are tried wherever a moment survives, and the relaxation keeps the starting symmetry unless such an order lowers it. All this is at 0 K, for perfectly ordered crystals, without zero-point energy, spin–orbit coupling, a Hubbard U or long-range dispersion forces. Here r²SCAN relaxes each crystal first and searches its magnetic orders. r²SCANh then relaxes it again on a coarser k-mesh, and its energy is corrected to the usual mesh by the change that r²SCAN shows between the two. That leaves an error of about 2 meV per atom in an insulator, and up to 20 in a metal. Where both functionals give a crystal no moments and a gap of over 0.15 eV, and r²SCAN shows that the coarser mesh displaces its structure, that is corrected in the same way.", "caveats": ["Elemental Ni's magnetic order and energy are in doubt, since its d orbitals have several states. In our tests in HSE06, a ferromagnet of lower symmetry lay 0.05 eV per atom below the cubic one that was compared."]}, "notes": ["r²SCANh began from r²SCAN's result, and ran on a coarser k-mesh. Its energy is corrected to the usual mesh by the change that r²SCAN shows between the two, which in a metal leaves it uncertain by 5 to 20 meV per atom.", "Elemental Ni's magnetic order and energy are in doubt, since its d orbitals have several states. In our tests in HSE06, a ferromagnet of lower symmetry lay 0.05 eV per atom below the cubic one that was compared."], "structure": {"cell": {"a": 5.921}, "sites": [["Ni", "8c", 0.25, 0.25, 0.25], ["Ta", "4a", 0, 0, 0], ["Al", "4b", 0.5, 0.5, 0.5]], "relaxed_in": "r²SCANh", "starting_structure": "a calculated one from the Materials Project", "before_relaxation": {"space_group": "Fm-3m", "cell": {"a": 5.935}, "sites": [["Ni", "8c", 0.25, 0.25, 0.25], ["Ta", "4a", 0, 0, 0], ["Al", "4b", 0.5, 0.5, 0.5]]}}, "values": {"volume_Å3_per_atom": 12.97, "density_g_per_cm3": 10.41, "formation_energy_eV_per_atom": -0.493, "band_gap_eV": 0.0, "magnetic_order": "none"}, "notes_on_the_results": {"notes": ["Relaxed Ni₂TaAl: space group Fm-3m, 4 atoms in the primitive cell, 12.97 Å³ per atom, 10.41 g/cm³", "Neighbours: Ni has 4 Ta at 2.56 Å, 4 Al at 2.56 Å and 6 Ni at 2.96 Å. Ta has 8 Ni at 2.56 Å and 6 Al at 2.96 Å. Al has 8 Ni at 2.56 Å and 6 Ta at 2.96 Å.", "Formation energy: −0.493 eV per atom, from ferromagnetic fcc Ni (space group Fm-3m), bcc Ta (space group Im-3m) and fcc Al (space group Fm-3m).", "Magnetism: no moments. No lower state with moments came from a search in r²SCAN, or from a start with high spins in r²SCANh.", "r²SCAN had relaxed the crystal to 13.07 Å³ per atom.", "Band gap (r²SCANh): none, so it is a metal."]}, "run_times": {"this_calculation": ["r²SCAN single point, 13 runs: from 2 s (4 atoms, 432 k-points) to 8 s (8 atoms, 432 k-points, spin-polarised, light settings) on 4 vCPUs, summing to 66 s.", "r²SCAN relaxation, 2 runs (4 atoms, 5 steps): 10 s (9×9×9 k-mesh) and 11 s (16×16×16 k-mesh) on 4 vCPUs.", "r²SCANh single point, 3 runs (4 atoms, 432 k-points): from 14 s to 53 s (spin-polarised) on 16 vCPUs (AMD EPYC), summing to 1.8 min.", "r²SCANh relaxation (4 atoms, 432 k-points, 4 steps): 42 s on 16 vCPUs (AMD EPYC).", "Together these used 45 vCPU-minutes."]}}